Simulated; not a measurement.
{"formula": "Zr2TaAl2", "space_group": "P4/mbm", "property": "relaxed structure and formation energy", "method": {"name": "r²SCAN", "program": "dft", "known_error": "On alloys and other crystals with few anions or none in our tests, it missed measured formation enthalpies by 0.05 eV per atom and volumes by 1.5% on average. Its competing phases and elements may have used any of our builds. Put on one zero, their energies agreed within 0.13 meV per atom in nine of ten, but about one magnetic run in fifty ended in another state."}, "notes": ["A learned potential took the relaxation's first steps, and DFT finished it. No distortion of lower symmetry was looked for, except any that an order of spins or orbitals brings, so the crystal may be unstable against one.", "The values with spin–orbit coupling rest on a further run, with no atom moved and the spins started along c. All the others leave it out.", "The hull is built from a list of measured and predicted phases of these elements, in the same method. Most of those were relaxed by a learned potential and then loosely by DFT, which in a few left the potential's cell as it was.", "In our tests the cohesive energies of 22 transition metals missed by 0.4 eV per atom on average, and a compound carries its elements' errors in proportion.", "The states at the Fermi level are averaged over about 0.1 eV.", "The formation energy is relative to ω-Zr (lower in r²SCAN than its usual form), bcc Ta and fcc Al.", "Our list of phases has no other structure of this formula, so none was compared.", "The magnetic orders were compared without spin–orbit coupling, which is strong on Ta, and can change which is lowest."], "caution": "Some of these results are doubtful; see the notes after them.", "values": {"formation_energy_eV_per_atom": -0.333, "energy_above_hull_meV_per_atom": 116, "cohesive_energy_eV_per_atom": 5.64, "band_gap_eV": 0.0, "states_at_fermi_level_per_eV_per_atom": 0.74, "unenhanced_sommerfeld_coefficient_mJ_per_K2_per_mol_of_atoms": 1.73, "density_g_per_cm3": 7.16, "volume_Å3_per_atom": 19.36, "magnetic_order": "antiferromagnetic", "kind_of_order_is_decided_in_this_method": true, "net_moment_μB_per_formula_unit": 0.0, "formation_energy_with_spin_orbit_eV_per_atom": -0.334, "band_gap_with_spin_orbit_eV": 0.0, "states_at_fermi_level_with_spin_orbit_per_eV_per_atom": 0.75, "dimensions_of_bonding": 3, "is_polar": false, "nearest_neighbours_Å": {"Al–Al": 2.56, "Zr–Al": 2.75, "Ta–Al": 2.85}, "neighbours": {"Zr": "6 Al (2 at 2.75 and 4 at 2.88 Å), 4 Ta at 3.25 Å and 7 Zr (1 at 3.60, 2 at 3.71 and 4 at 3.77 Å)", "Ta": "4 Al at 2.85 Å, 8 Zr at 3.25 Å and 2 Ta at 3.71 Å", "Al": "1 Al at 2.56 Å, 6 Zr (2 at 2.75 and 4 at 2.88 Å) and 2 Ta at 2.85 Å"}, "lowest_mixture_of_other_formulas": [{"formula": "Zr4Al3", "space_group": "P6/mmm", "share_of_atoms": 0.7, "formation_energy_eV_per_atom": -0.512, "structure_is_from": "the Materials Project"}, {"formula": "Ta2Al", "space_group": "P4_2/mnm", "share_of_atoms": 0.3, "formation_energy_eV_per_atom": -0.302, "structure_is_from": "the Materials Project"}], "energy_above_that_mixture_meV_per_atom": 116}, "structure": {"cell": {"a": 7.228, "c": 3.707}, "sites": [["Zr", "4g", 0.1761, 0.6761, 0], ["Ta", "2b", 0, 0, 0.5], ["Al", "4h", 0.3746, 0.8746, 0.5]], "relaxed_in": "r²SCAN", "before_relaxation": {"source": "a calculated one from the Alexandria database", "space_group": "P4/mbm", "cell": {"a": 7.223, "c": 3.723}, "sites": [["Zr", "4g", 0.1766, 0.6766, 0], ["Ta", "2b", 0, 0, 0.5], ["Al", "4h", 0.3746, 0.8746, 0.5]]}}, "notes_on_the_results": {"notes": ["DFT often gives a metal weak moments that the real one lacks, so this one's may not be real."]}, "run_times": {"relaxation_and_ground_state": ["The learned potential PET-MAD, first guess at the structure, which DFT may not use (10 atoms): 15 s on 4 vCPUs (Intel Xeon).", "r²SCAN single point, 8 runs (10 atoms): from 4 s (192 k-points, light settings) to 14 s (500 k-points) on 4 vCPUs, summing to 69 s.", "r²SCAN single point, 7 runs (spin-polarised): from 7 s (10 atoms, 160 k-points, light settings) to 22 s (20 atoms, 250 k-points) on 16 vCPUs (AMD EPYC), summing to 96 s.", "r²SCAN relaxation, 2 runs (10 atoms, 192 k-points, 5 steps): 11 to 31 s each on 4 vCPUs.", "r²SCAN relaxation, 3 runs: from 7 s (10 atoms, 500 k-points, 4 steps) to 40 s (20 atoms, 250 k-points, spin-polarised, 5 steps) on 16 vCPUs (AMD EPYC), summing to 55 s.", "r²SCAN single point with band energies (20 atoms, 250 k-points, bands at 88 k-points, spin-polarised): 52 s on 16 vCPUs (AMD EPYC).", "r²SCAN single point with density of states (20 atoms, 54 k-points, 432-point k-mesh for the density of states, spin-polarised): 27 s on 16 vCPUs (AMD EPYC).", "r²SCAN+SOC single point with density of states (20 atoms, 54 k-points, 432-point k-mesh for the density of states): 58 s on 16 vCPUs (AMD EPYC).", "Together these used 85 vCPU-minutes."]}}